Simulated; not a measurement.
{"formula": "SrTiO3", "space_group": "I4/mcm", "property": "band gap", "method": {"name": "HSE06, without phonons or spin–orbit coupling, but for the values that name the coupling", "program": "dft", "known_error": "In our tests on 25 oxides of early transition metals to which it gave 2 to 4 eV, HSE06 missed the measured gap, mostly an edge of absorption, by 0.4 eV on average, and was usually too wide."}, "values": {"band_gap_eV": 3.39, "gap_type": "direct", "valence_top_at": "Γ", "conduction_bottom_at": "Γ", "least_direct_gap_eV": 3.39, "band_gap_with_spin_orbit_eV": 3.37}, "measured": ["The measured band gap is 3.25 eV, at an unstated temperature, for the crystal whose published structure has space group Pm-3m (quoted by Ricca and Aschauer, arXiv:2202.01073, 2022).", "The measured least direct gap is 3.77 eV, at 300 K, by spectroscopic ellipsometry, on a single crystal, for the crystal whose published structure has space group Pm-3m (Rössle et al., arXiv:1309.1245, 2013).", "A measured gap includes the effects of vibrations and of spin–orbit coupling, which usually narrow it, and an optical one is lower again by the exciton's binding. Where the gap is indirect, a value that isn't said to be direct or indirect may be the lowest direct gap.", "Measured: band gap 3.2 eV (single crystal, 4.2 K, spectroscopic ellipsometry).", "Measured: band gap 3.26 eV (perovskite, single crystal, 3 K, optical absorption).", "Measured: band gap 3.22 eV (perovskite, single crystal, 8 K, photoluminescence).", "Measured: band gap 3.25 eV (perovskite, single crystal, 8 K, time-gated photoluminescence)."], "structure": {"cell": {"a": 5.518, "c": 7.827}, "sites": [["Sr", "4b", 0, 0.5, 0.25], ["Ti", "4c", 0, 0, 0], ["O", "4a", 0, 0, 0.25], ["O", "8h", 0.2333, 0.7333, 0]], "relaxed_in": "r²SCAN", "starting_structure": "a calculated one from the Open Quantum Materials Database"}, "ground_state": {"method": "r²SCAN", "program": "dft", "energy_above_hull_meV_per_atom": 0, "band_gap_eV": 2.31, "magnetic_order": "none"}, "notes_on_the_results": {"notes": ["The gap with spin–orbit coupling is HSE06's, less the 0.02 eV that the coupling takes from the gap in r²SCAN on this structure.", "The remaining notes are on the crystal's structure and ground state.", "The crystal's relaxation began in space group Cmcm with 20 atoms in the primitive cell, and ended within 0.03 Å of the higher symmetry of space group I4/mcm."]}, "run_times": {"this_property": ["HSE06 single point with band energies (10 atoms, 75 k-points, bands at 3 k-points): 18 s on 16 vCPUs (AMD EPYC).", "r²SCAN+SOC single point with band energies (10 atoms, 75 k-points, with a search for the band edges): 20 s on 16 vCPUs (AMD EPYC).", "Together these used 10 vCPU-minutes.", "Of these, the runs added for a study of the band edges with spin–orbit coupling used 5.3 vCPU-minutes."]}}